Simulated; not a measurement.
{"material": "amorphous Sn₅₀Ge₂₈W₁₇Al₅ oxide", "nominal_atomic_percent": {"Al": 1.59, "Ge": 8.9, "O": 68.2, "Sn": 15.9, "W": 5.41}, "how_its_cells_were_made": "The learned potential PET-MAD-S 1.6 cooled 6 melts of about 100 atoms (starting temperature 3400 to 3800 K) at 75 to 83 K/ps, with its pressure corrected to DFT's, to 45% of their starting temperature, and then to 300 K in a few ps. VASP, in r²SCAN+rVV10 without spin, then relaxed each glass's atoms and volume at 0 K. Springs kept the hot anions from pairing. So fast a quench leaves more disorder than a real glass has, and the composition may really crystallise or unmix.", "cell": "Number 1 of 5. One cell's values scatter about the glass's.", "atoms_in_the_cell": {"Al": 2, "Ge": 9, "O": 68, "Sn": 16, "W": 5}, "structure": {"method": "A learned potential's quench, last relaxed in r²SCAN+rVV10 by our DFT code.", "cubic_cell_side_angstrom": 10.921, "positions_angstrom": {"Al": [[0.61, 7.28, 2.08], [4.59, 10.49, 0.77]], "Ge": [[4.47, 6.54, 8.1], [3.23, 7.43, 0.05], [9.53, 9.1, 3.88], [7.53, 5.01, 8.2], [9.38, 0.83, 5.57], [10.76, 10.43, 0.98], [2.67, 2.26, 7.57], [5.3, 6.75, 2.24], [7.84, 9.77, 10.67]], "O": [[2.9, 5.07, 4.53], [8.07, 8.72, 2.91], [3.44, 9.86, 5.24], [5.54, 1.09, 4.92], [0.49, 2.72, 9.23], [4.06, 10.05, 8.11], [10.34, 7.52, 3.49], [7.26, 8.29, 7.69], [6.28, 10.34, 0.1], [7.77, 2.22, 10.77], [10.55, 8.12, 8.38], [9.01, 10.78, 0.74], [1.1, 3.12, 3.02], [4.56, 7.73, 6.83], [7.99, 5.26, 9.83], [8.67, 10.44, 4.73], [3.73, 6.25, 1.57], [3.32, 0.41, 10.67], [9.97, 10.79, 7.02], [6.9, 3.36, 7.98], [0.94, 5.49, 9.3], [3.8, 3.0, 3.15], [9.29, 4.61, 4.27], [1.83, 3.45, 6.57], [4.69, 10.57, 2.58], [0.4, 10.58, 9.96], [0.66, 9.47, 5.14], [8.38, 2.21, 5.53], [8.49, 8.2, 10.44], [6.06, 5.88, 7.64], [10.92, 1.32, 4.89], [4.12, 1.78, 6.81], [1.66, 6.76, 0.52], [2.0, 8.17, 3.05], [5.53, 5.22, 2.94], [0.32, 5.55, 5.92], [8.4, 5.02, 1.95], [2.28, 0.72, 3.56], [2.2, 7.24, 5.81], [9.32, 8.22, 5.72], [8.35, 10.52, 9.11], [4.24, 6.55, 9.8], [5.22, 7.93, 3.51], [5.28, 4.05, 10.72], [9.69, 2.34, 2.52], [1.66, 0.81, 7.91], [10.15, 6.55, 0.69], [2.16, 8.33, 9.57], [6.83, 2.89, 2.74], [6.62, 0.71, 7.26], [3.2, 5.46, 7.49], [2.66, 3.72, 0.54], [6.17, 9.47, 5.42], [0.76, 0.97, 1.29], [0.96, 5.56, 2.65], [9.13, 2.11, 8.26], [8.78, 5.58, 7.15], [7.45, 6.5, 4.77], [4.01, 8.82, 0.66], [5.32, 1.73, 9.33], [10.9, 4.0, 0.54], [4.95, 1.62, 1.02], [10.55, 10.39, 2.87], [0.32, 8.77, 0.89], [6.43, 7.2, 1.0], [6.2, 4.11, 5.31], [2.96, 3.1, 9.14], [7.02, 0.45, 2.74]], "Sn": [[6.5, 2.42, 6.15], [2.49, 10.28, 9.26], [10.28, 4.3, 2.5], [9.43, 6.27, 5.39], [6.38, 7.55, 6.08], [7.36, 1.55, 8.99], [4.86, 10.74, 6.46], [0.27, 7.48, 10.1], [10.59, 0.95, 8.66], [6.34, 9.61, 3.39], [2.8, 4.53, 2.5], [9.02, 9.04, 7.6], [8.07, 1.67, 1.66], [7.23, 4.62, 3.7], [8.16, 6.42, 0.48], [5.19, 1.65, 3.04]], "W": [[2.07, 5.25, 6.05], [1.21, 3.99, 10.21], [2.15, 8.71, 4.75], [4.38, 2.62, 10.52], [0.74, 1.31, 3.18]]}}, "density": {"method": "The volume that VASP's r²SCAN+rVV10 gave after the learned potential's quench.", "known_error": "It was 4% from the measured density (root mean square) in 45 oxide glasses and dense films.", "g_per_cm3": 5.88}, "thermal_conductivity": {"method": "Calculated by the harmonic theory of Allen and Feldman, in r²SCAN+rVV10 without spin, by our plane-wave PAW DFT code. That relaxed the cell's atoms again at its volume, to 0.003 eV/Å, and found its force constants by perturbation theory, at 500 eV and Γ. They were interpolated to 4×4×4 wavevectors, with the long-ranged forces of the Born charges. A mode's diffusivity sums its couplings to the others by the heat flux, and we gave that sum's delta function a Gaussian's standard deviation of 1.1 meV, which is four spacings of the lower half of the modes. The modes have Bose–Einstein statistics, and the structure is frozen at every temperature. Anharmonicity, the long free paths of sound waves, any electrons' heat and a film's interfaces are left out.", "known_error": "It usually reads low, and it failed its check on films. For about 55 bulk oxide glasses at room temperature, it gave a median 0.8 of the measured value, and 0.65 to 1.1 for eight in ten. About a quarter of those were measured as diffusivities, which we multiplied by our own heat capacities. For 19 oxide and nitride films the median was 0.8 too, but that range was 0.5 to 1.6, and it predicted the changes between one laboratory's films no better than assuming none. In–Zn and In–Ga–Zn oxides read 0.45 to 0.75, and no oxide of Hf or Zr could be checked. Other temperatures are nearly unchecked, and the cold values can be much lower still, as Si₃N₄'s was at 100 K.", "at_300_k_w_per_m_k": 0.691, "along_x_y_and_z_at_300_k_w_per_m_k": [0.696, 0.714, 0.664], "by_temperature_w_per_m_k": {"100 K": 0.4, "150 K": 0.521, "200 K": 0.599, "250 K": 0.653, "300 K": 0.691, "400 K": 0.741, "500 K": 0.77, "600 K": 0.788}}, "dielectric_response": {"method": "Perturbation theory in r²SCAN+rVV10 by our DFT code, on a shifted 2×2×2 mesh, with the ions' part from the harmonic modes at Γ. One soft mode can dominate that part in a cell.", "known_error": "These weren't themselves checked against measurements. In 356 oxide cells both constants were a median 2% above those of a method in VASP, whose static constant erred by about 25% against measured oxides. That one was 1.6 to 1.8 times too high for five of nine films with much La or Zr, and only 0.4 to 0.6 of the four highest measured constants, those of Nb₂O₅, SrTa₂O₆, LaLuO₃ and a bismuth borate.", "electronic_dielectric_constant": 3.83, "static_dielectric_constant": 12.7, "mean_born_charges_e": {"Al": 3.2, "Ge": 3.68, "O": -1.95, "Sn": 4.22, "W": 5.08}}, "notes_on_the_results": {"remarks": ["One melt gave no relaxation. The relaxation stalled."]}, "run_times": ["r²SCAN+rVV10 relaxation, perturbation theory with a field and Allen–Feldman sums in our DFT code (100 atoms): 595 s on 16 vCPUs (AMD EPYC)."]}